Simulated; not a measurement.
{"reaction": "Sb(NMe2)3 + HF → SbF(NMe2)2 + HNMe2", "what": "Exchange of NMe2 in tris(dimethylamido)antimony with HF, in the gas", "ligands": {"NMe2": "dimethylamido"}, "about": "Each species is calculated as one uncharged molecule in vacuum, in its lowest form found, whatever its form in a real solid, liquid or vapour. Molecules are chosen to fill series, and some have never been made.", "series": ["Exchange of NMe2 in M(NMe2)3 with HF, in the gas", "Exchange of X in SbX3 with HF, in the gas", "Exchange of NMe2 in Sb(NMe2)3 with a co-reactant, in the gas"], "method": {"program": "The DFT code, in Gaussian basis sets, with all electrons and scalar relativity (X2C).", "structures": "Shapes, conformers and spins were searched with the learned potential OrbMol-v2. The lowest few of each spin were then relaxed in PBE0-D3(BJ), which also gave the harmonic vibrations. That used x2c-TZVPPall on C and H, and the energies' basis on other atoms.", "energies": "Single points on those structures, each with a search for lower electronic states, in x2c-TZVPPall (quadruple zeta from K on) with added diffuse functions, and with no counterpoise correction. Open shells are unrestricted, and so is a singlet where that lowers it. Each species has the spin that is lowest in ωB97M-V, which is the main method. ωB97M(2) is a double hybrid.", "CCSD(T)": "On restricted Hartree–Fock orbitals, in x2c-TZVPPall, plus MP2's change on going to x2c-QZVPPall with added diffuse functions. Hf to Hg instead have cc-pwCVTZ-PP and cc-pwCVQZ-PP, with core potentials. The valence is correlated, with any shells just under it, and the rest is frozen. It isn't extrapolated to a complete basis.", "thermal_terms": "An ideal gas at 1 bar, of rigid rotors with PBE0-D3(BJ)'s unscaled harmonic vibrations. The entropy of modes under about 100 cm⁻¹ is damped by Grimme's formula. Only one conformer counts, so entropies and free energies of floppy molecules are rough. All the methods share these terms, and the spin–orbit shift.", "charges_and_bond_orders": "Intrinsic charges and spin populations come from the DFT code's own form of intrinsic atomic orbitals, and bond orders are Wiberg–Mayer indices in similar orbitals.", "spin_orbit_coupling": "Its shift is that of self-consistent two-component PBE0, in a triple-zeta basis with spin–orbit core potentials on heavy atoms. A light degenerate radical has its first-order lowering instead, and a free F, Cl or Br atom has its hydride's shift plus that lowering (an atom's from the DFT code's built-in PBE atom)."}, "check_against_measurements": "This reaction counts as unchecked, as the check had too few cases like it. On 30 measured exchange enthalpies (nearly all the mean, per ligand, of replacing all of a centre's halides, methyls or hydrides with HF or water), ωB97M-V is off by a mean of 5 kJ/mol (11%), and passes the marks that were set beforehand.", "check_of_the_search": "Of 139 random reactions that were searched again, with 2.5 times the effort and other random starts, 0 of 263 species and 2 of 32 saddles came out over 4 kJ/mol lower. The largest fall in a barrier was 41 kJ/mol (13%). The reaction enthalpies moved by a mean of 0.1 kJ/mol (0.04%). That leaves out 1 whose repeat hadn't ended.", "products_less_reactants": {"enthalpy_at_298_K_kJ_per_mol": {"ωB97M-V": -69.9, "PBE0-D3(BJ)": -65.1, "r²SCAN-D4": -76.0, "ωB97M(2)": -66.4, "CCSD(T)": -57.7}, "agreement": "The 5 values agree on its sign. They span 18 kJ/mol, or 26% of ωB97M-V's.", "its_parts_kJ_per_mol": {"ωB97M-V electronic energy": -75.3, "spin–orbit shift": 0.2, "PBE0-D3(BJ) zero-point energy": 9.0, "heating to 298 K": -3.8}, "PBE0-D3(BJ)_entropy_at_298_K_J_per_mol_K": 43, "ωB97M-V_Gibbs_energy_at_1_bar_kJ_per_mol": {"298 K": -83, "500 K": -92, "700 K": -100}, "D3(BJ)_dispersion's_part_of_PBE0's_value_kJ_per_mol": 16.0}, "barrier": {"path": "One step, in the reactant's spin, in which one molecule of the co-reactant binds to the centre, and passes a hydrogen to the leaving ligand's donor atom. No other mechanism was searched, and one may be faster. Any complex of the two reactants isn't calculated here. Where a Lewis acid meets a base such as NH3 or H2O, the barrier from their complex can be higher by 100 kJ/mol or more.", "search": "It's the lowest found in 32 tries with the learned potential OrbMol-v2, refined in PBE0-D3(BJ). Only the potential's own saddle, which lies close by, was followed downhill to both sides.", "check_against_measurements": "This kind of step is unchecked, as the check had no such case. A check on 9 measured activation energies (of β-hydride elimination from alkyls of B, Al and Ga, and of the decay of SiH4, Si2H6 and GeH4) missed its marks, as only 5 gave a saddle in PBE0. With ωB97M-V added for such saddles, 9 of the same cases give one, and ωB97M-V is off by a mean of 10 kJ/mol (6.3%), and most on Si2H6, whose saddle lies under its products. Its changes between like molecules are 83% off, and too few are clear for a verdict.", "notes": ["The saddle lies below the separate reactants, which first bind to each other."], "from_the_separate_reactants_to_the_saddle_without_tunnelling": {"enthalpy_at_298_K_kJ_per_mol": {"ωB97M-V": -41.7, "PBE0-D3(BJ)": -46.4, "r²SCAN-D4": -55.4, "ωB97M(2)": -39.4, "CCSD(T)": -35.9}, "agreement": "The 5 values agree on its sign. They span 20 kJ/mol, or 47% of ωB97M-V's.", "its_parts_kJ_per_mol": {"ωB97M-V electronic energy": -40.5, "spin–orbit shift": 0.0, "PBE0-D3(BJ) zero-point energy": 4.4, "heating to 298 K": -5.6}, "PBE0-D3(BJ)_entropy_at_298_K_J_per_mol_K": -146, "ωB97M-V_Gibbs_energy_at_1_bar_kJ_per_mol": {"298 K": 2, "500 K": 32, "700 K": 62}, "D3(BJ)_dispersion's_part_of_PBE0's_value_kJ_per_mol": -8.8}, "saddle_in_PBE0-D3(BJ)": {"imaginary_wavenumber_cm⁻¹": 275, "breaking": [{"bond": "F–H", "length_Å": 1.2, "order": 0.33}, {"bond": "Sb–N", "length_Å": 2.174, "order": 0.6}], "forming": [{"bond": "N–H", "length_Å": 1.206, "order": 0.5}, {"bond": "Sb–F", "length_Å": 2.708, "order": 0.09}], "moving_hydrogen's_intrinsic_charge_e": 0.36, "centre's_intrinsic_charge_e": 1.18, "atoms_Å": "Sb 0.000 0.000 0.000; C 0.649 -1.917 -2.248; N -0.205 -1.693 -1.098; C -0.412 -2.914 -0.349; H 1.592 -2.412 -1.977; H 0.906 -0.979 -2.738; H 0.132 -2.567 -2.965; H -0.991 -2.725 0.555; H -0.970 -3.634 -0.960; H 0.532 -3.398 -0.058; C -1.157 2.564 -1.068; N -0.788 1.257 -1.589; C -1.796 0.717 -2.486; H -0.338 2.970 -0.472; H -2.054 2.505 -0.442; H -1.353 3.258 -1.890; H -1.846 1.324 -3.395; H -2.783 0.718 -2.016; H -1.544 -0.307 -2.756; C -1.907 0.229 2.299; N -1.738 -0.309 0.975; C -2.933 -0.887 0.425; H -2.668 1.022 2.331; H -2.216 -0.547 3.012; H -0.971 0.658 2.665; H -2.733 -1.306 -0.562; H -3.311 -1.699 1.062; H -3.742 -0.148 0.331; F 1.511 0.997 -2.013; H 0.339 1.257 -2.016"}}, "rates": {"method": "Transition-state theory for this one path, with no tunnelling or recrossing, for a free precursor molecule in 100 Pa of the co-reactant. It's capped where the step or its reverse would outrun the collisions of hard spheres 5 Å across. Where the two bind by over about 90 kJ/mol, most of the precursor can be held as their complex, and reacts more slowly than this. It's the forward rate alone, in the high-pressure limit, so a small molecule at a reactor's pressure can be far slower, and a surface far faster. The rates aren't checked against measurements, and an error of 10 kJ/mol changes one 8-fold at 300 °C. The methods share their entropies, whose error can be tenfold too, and isn't in the spread.", "200 °C": {"log10_of_the_rate_per_s": {"ωB97M-V": 6.9, "PBE0-D3(BJ)": 6.9, "r²SCAN-D4": 6.9, "ωB97M(2)": 6.7, "CCSD(T)": 6.3}, "spread_across_methods_in_powers_of_ten": 0.7, "at the cap that the reactants' meeting sets": ["PBE0-D3(BJ)", "r²SCAN-D4"], "in_ωB97M-V": {"set_by": "the saddle", "ΔH_kJ_per_mol": -43, "log10_of_the_prefactor_of_exp(−ΔH/RT)_per_s": 2.2}}, "300 °C": {"log10_of_the_rate_per_s": {"ωB97M-V": 6.2, "PBE0-D3(BJ)": 6.6, "r²SCAN-D4": 6.9, "ωB97M(2)": 5.9, "CCSD(T)": 5.6}, "spread_across_methods_in_powers_of_ten": 1.3, "at the cap that the reactants' meeting sets": ["r²SCAN-D4"], "in_ωB97M-V": {"set_by": "the saddle", "ΔH_kJ_per_mol": -43, "log10_of_the_prefactor_of_exp(−ΔH/RT)_per_s": 2.2}}, "400 °C": {"log10_of_the_rate_per_s": {"ωB97M-V": 5.6, "PBE0-D3(BJ)": 6.0, "r²SCAN-D4": 6.7, "ωB97M(2)": 5.5, "CCSD(T)": 5.2}, "spread_across_methods_in_powers_of_ten": 1.5, "in_ωB97M-V": {"set_by": "the saddle", "ΔH_kJ_per_mol": -43, "log10_of_the_prefactor_of_exp(−ΔH/RT)_per_s": 2.3}}}, "species": [{"species": "Sb(NMe2)3", "name": "tris(dimethylamido)antimony", "formula": "C6H18N3Sb", "spin": "singlet", "starts_relaxed": {"by the learned potential": 32, "by DFT, until clearly higher": 2}, "in_PBE0-D3(BJ)": {"bonds_to_the_centre": [{"ligand": "NMe2", "count": 1, "distances_Å": {"Sb–N": 2.039}, "bond_order": 0.8, "relaxed_force_constant_N_per_m": 249, "ligand's_intrinsic_charge_e": -0.36}, {"ligand": "NMe2", "count": 2, "distances_Å": {"Sb–N": 2.022}, "bond_order": 0.83, "relaxed_force_constant_N_per_m": 249, "ligand's_intrinsic_charge_e": -0.37}], "angles_degrees": {"N–Sb–N": [91, 107]}, "centre's_charge_e": {"intrinsic": 1.1, "Bader": 1.61}, "dipole_moment_D": 0.26, "highest_filled_level_eV": -5.73, "orbital_gap_eV": 5.36, "zero_point_energy_kJ_per_mol": 644.0, "entropy_at_298_K_J_per_mol_K": 510, "strongest_harmonic_infrared_bands_[cm⁻¹,km/mol]": [[976, 341], [1248, 108], [2955, 380], [2966, 326], [3008, 233]], "atoms_Å": "Sb 0.000 0.000 0.000; C 0.678 -1.683 -2.363; N -0.071 -1.697 -1.128; C 0.074 -2.948 -0.421; H 1.750 -1.900 -2.224; H 0.587 -0.712 -2.852; H 0.282 -2.442 -3.048; H -0.466 -2.913 0.527; H -0.349 -3.765 -1.018; H 1.123 -3.210 -0.211; C -0.588 2.531 -1.469; N -0.751 1.102 -1.520; C -1.870 0.682 -2.322; H 0.261 2.800 -0.834; H -1.476 3.050 -1.076; H -0.391 2.938 -2.470; H -1.748 1.020 -3.360; H -2.827 1.086 -1.957; H -1.939 -0.406 -2.331; C -1.801 0.024 2.379; N -1.577 -0.613 1.108; C -2.766 -1.190 0.539; H -2.554 0.826 2.330; H -2.151 -0.703 3.124; H -0.875 0.463 2.761; H -2.535 -1.662 -0.416; H -3.176 -1.960 1.205; H -3.559 -0.445 0.373"}}, {"species": "HF", "name": "hydrogen fluoride", "formula": "HF", "smiles": "F", "spin": "singlet"}, {"species": "SbF(NMe2)2", "name": "bis(dimethylamido)fluoroantimony", "formula": "C4H12FN2Sb", "spin": "singlet", "starts_relaxed": {"by the learned potential": 32, "by DFT, until clearly higher": 2}, "in_PBE0-D3(BJ)": {"bonds_to_the_centre": [{"ligand": "F", "count": 1, "distances_Å": {"Sb–F": 1.936}, "bond_order": 0.56, "relaxed_force_constant_N_per_m": 310, "ligand's_intrinsic_charge_e": -0.62}, {"ligand": "NMe2", "count": 1, "distances_Å": {"Sb–N": 2.019}, "bond_order": 0.83, "relaxed_force_constant_N_per_m": 259, "ligand's_intrinsic_charge_e": -0.35}, {"ligand": "NMe2", "count": 1, "distances_Å": {"Sb–N": 1.988}, "bond_order": 0.93, "relaxed_force_constant_N_per_m": 316, "ligand's_intrinsic_charge_e": -0.32}], "angles_degrees": {"F–Sb–N": [90, 102], "N–Sb–N": [93]}, "centre's_charge_e": {"intrinsic": 1.3, "Bader": 1.76}, "dipole_moment_D": 2.52, "highest_filled_level_eV": -6.12, "orbital_gap_eV": 5.36, "zero_point_energy_kJ_per_mol": 434.8, "entropy_at_298_K_J_per_mol_K": 455, "strongest_harmonic_infrared_bands_[cm⁻¹,km/mol]": [[573, 86], [977, 188], [2963, 265], [2988, 185], [3028, 166]], "atoms_Å": "Sb 0.000 0.000 0.000; F 1.135 1.183 -1.029; C -0.811 -2.486 -1.414; N -0.223 -1.184 -1.620; C -0.616 -0.576 -2.870; H -1.911 -2.480 -1.446; H -0.468 -3.178 -2.192; H -0.499 -2.898 -0.451; H -1.707 -0.470 -2.977; H -0.155 0.406 -2.975; H -0.267 -1.193 -3.706; C 1.598 -1.130 2.248; N 1.336 -1.213 0.834; C 2.335 -1.935 0.088; H 2.566 -0.656 2.462; H 1.611 -2.128 2.705; H 0.823 -0.547 2.753; H 2.094 -1.913 -0.975; H 2.379 -2.984 0.409; H 3.334 -1.501 0.227"}}, {"species": "HNMe2", "name": "dimethylamine", "formula": "C2H7N", "smiles": "CNC", "spin": "singlet"}], "run_times": ["search over shapes, conformers and spins, with the learned potential OrbMol-v2, 4 runs (2 to 28 atoms): 10 to 297 s each on 4 vCPUs (AMD EPYC).", "PBE0-D3(BJ) relaxations and vibrations, in the DFT code (28 atoms): 265 s on 16 vCPUs (AMD EPYC).", "single points in four functionals, with PBE0's charges and bond orders, in the DFT code, 2 runs (28 to 30 atoms): 137 to 185 s each on 16 vCPUs (AMD EPYC, Intel Xeon).", "PBE0-D3(BJ) relaxations and vibrations, in the DFT code, 2 runs (2 to 10 atoms): 4 to 17 s each on 4 vCPUs (AMD EPYC).", "single points in four functionals, with PBE0's charges and bond orders, in the DFT code, 2 runs (2 to 10 atoms): 9 to 28 s each on 4 vCPUs (AMD EPYC).", "PBE0-D3(BJ) relaxations and vibrations, in the DFT code (20 atoms): 357 s on 8 vCPUs (AMD EPYC).", "single points in four functionals, with PBE0's charges and bond orders, in the DFT code (20 atoms): 143 s on 8 vCPUs (AMD EPYC).", "PBE0 single points without and with spin–orbit coupling, in the DFT code, 3 runs (20 to 30 atoms): 16 to 43 s each on 8 vCPUs (AMD EPYC).", "CCSD(T) in a triple-zeta basis, and MP2 in a quadruple-zeta one, in the DFT code, 2 runs (28 to 30 atoms): 38 to 53 s each on one H200.", "PBE0 single points without and with spin–orbit coupling, in the DFT code, 2 runs (2 to 10 atoms): 3 to 4 s each on 4 vCPUs (AMD EPYC).", "CCSD(T) in a triple-zeta basis, and MP2 in a quadruple-zeta one, in the DFT code (2 atoms): 3 s on 4 vCPUs (AMD EPYC).", "CCSD(T) in a triple-zeta basis, and MP2 in a quadruple-zeta one, in the DFT code (20 atoms): 294 s on 32 vCPUs (AMD EPYC).", "CCSD(T) in a triple-zeta basis, and MP2 in a quadruple-zeta one, in the DFT code (10 atoms): 11 s on 8 vCPUs (AMD EPYC).", "search for the saddle point, with the learned potential OrbMol-v2 (30 atoms): 1,550 s on 4 vCPUs (AMD EPYC).", "PBE0-D3(BJ) saddle search and vibrations, in the DFT code (30 atoms): 250 s on 16 vCPUs (AMD EPYC)."]}